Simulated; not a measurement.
{"formula": "Ag3In", "space_group": "Pm-3m", "property": "vacancy", "of": {"defect": "In vacancy", "charge": 0}, "method": {"name": "r²SCAN supercell, relaxed in a fixed cell", "program": "dft", "known_error": "In 25 pure metals the vacancy's energy was 0.3 eV from the measured one on average and up to 1.1 eV off; no alloy or metallic compound was checked, and of magnetic compounds only two oxides, whose O vacancies were 0.3 and 0.9 eV too high."}, "notes": ["It is in a supercell of 48 atoms that repeats every 10.3 Å.", "In the compound the chemical potential of In is at most its element's, and wherever it is lower, the vacancy costs less by as much.", "The remaining notes are on the crystal's structure and ground state.", "A real form can lie above another if it is made at high pressure or temperature. DFT can also misrank two forms, as r²SCAN puts rutile above anatase, and hcp Co above bcc."], "caution": "The crystal's structure or ground state is in some doubt; see the notes after the results.", "values": {"formation_energy_with_its_atom_put_in_its_element_eV": 0.83, "the_same_with_no_atom_moved_eV": 0.94, "element_as": "tetragonal In (space group I4/mmm)", "change_of_net_moment_muB": 0.0}, "structure": {"cell": {"a": 4.186}, "sites": [["Ag", "3c", 0, 0.5, 0.5], ["In", "1a", 0, 0, 0]], "relaxed_in": "r²SCAN", "starting_structure": "a measured one from the Crystallography Open Database"}, "ground_state": {"method": "r²SCAN", "program": "dft", "energy_above_hull_meV_per_atom": 13, "magnetic_order": "none"}, "notes_on_the_results": {"notes": ["Relaxing moves the nearest atoms: 12 Ag by 0.06 Å inwards on average.", "A learned potential (PET-OMat) gave DFT its first guess, and found no other low minimum by pushing the atoms around this vacancy.", "The remaining notes are on the crystal's structure and ground state.", "The crystal lies 13 meV per atom above another structure of this formula, one built by analogy with a form of Au₃In, in space group Pmmn."]}, "run_times": {"this_property": ["The learned potential PET-OMat, relaxations of a supercell with a vacancy (47 atoms, 1 defect position): 28 s on 16 vCPUs (AMD EPYC).", "r²SCAN relaxation in a fixed cell, 2 runs (3×3×3 k-mesh, 4 steps): 28 s (47 atoms) and 36 s (48 atoms) on 16 vCPUs (AMD EPYC).", "r²SCAN single point, 4 runs (47 atoms): from 24 s (3×3×3 k-mesh) to 1.9 min (192 k-points) on 16 vCPUs (AMD EPYC), summing to 3.7 min.", "r²SCAN single point, 2 runs (4 atoms): 6 s (324 k-points) and 20 s (2,304 k-points) on 4 vCPUs (AMD EPYC).", "Together these used 86 vCPU-minutes.", "Its runs, timed or not, include those on the perfect crystal, but not any shared ones behind its element's energy."]}}